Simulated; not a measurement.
{"formula": "GdHg3", "space_group": "P6_3/mmc", "property": "plasma frequency and Fermi velocity", "method": {"name": "r²SCAN", "program": "The DFT code and BoltzTraP2 26.3.1", "known_error": "In our tests on 28 metals, its plasma frequencies missed the measured ones by 13% in the median and were mostly too high, most of all in the magnets Fe and FeSn, at 1.7 and 2.6 times the measured."}, "notes": ["BoltzTraP2 interpolated the bands from 616 irreducible k-points. The sums over the Fermi surface are at 300 K, without spin–orbit coupling. The plasma frequency is Drude's, unscreened. All electrons are taken to have one mean free path λ, which isn't calculated. Correlations that make electrons heavier are left out.", "These are the figures of the magnetic order that is given, and can change much with that order.", "The remaining notes are on the crystal's structure and ground state.", "r²SCAN can choose the wrong magnetic order in a metal."], "caution": "The crystal's structure or ground state is in some doubt; see the notes after the results.", "structure": {"cell": {"a": 6.653, "c": 4.973}, "sites": [["Gd", "2c", "1/3", "2/3", 0.25], ["Hg", "6h", 0.8355, 0.671, 0.25]], "relaxed_in": "r²SCAN", "starting_structure": "a calculated one from the Materials Project"}, "values": {"plasma_frequency_eV": 4.65, "rms_fermi_velocity_1e5_m_per_s": 6.42, "resistivity_times_mean_free_path_1e-16_ohm_m2": 15.7, "lowest_plasma_frequency_eV": 4.43, "highest_plasma_frequency_eV": 4.75, "resistivity_times_mean_free_path_along_best_axis_1e-16_ohm_m2": 15.1, "resistivity_times_mean_free_path_along_worst_axis_1e-16_ohm_m2": 16.9}, "ground_state": {"method": "r²SCAN", "program": "dft", "energy_above_hull_meV_per_atom": 0, "magnetic_order": "antiferromagnetic"}, "notes_on_the_results": {"notes": ["The plasma frequency is 4.75 eV in the ab plane and 4.43 along c, with a root mean square of 4.65. On their own k-mesh, these sums have 0.48 states per eV and atom at the Fermi level.", "The resistivity times λ is 15.1 × 10⁻¹⁶ Ω m² in the ab plane and 16.9 along c, with a harmonic mean of 15.7.", "The remaining notes are on the crystal's structure and ground state.", "Learned potentials relaxed some other structures of this formula and put them higher, and DFT didn't calculate them, so one may still be lower."]}, "run_times": {"this_property": ["r²SCAN single point with band energies, 7 runs (8 atoms, 640 k-points, spin-polarised): from 20 s (bands at 48 k-points) to 72 s (bands at 616 k-points) on 16 vCPUs (AMD EPYC), summing to 5.2 min.", "BoltzTraP2, band interpolation and Boltzmann transport, 4 runs (8 atoms, 10 bands): from 10 s (48 irreducible k-points) to 13 s (616 irreducible k-points) on 4 vCPUs (Intel Xeon), summing to 43 s.", "Together these used 86 vCPU-minutes."]}}